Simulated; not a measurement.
{"formula": "BaMnUO6", "space_group": "P312", "property": "electric field gradients and quadrupole couplings", "method": {"name": "r²SCAN+U (U = 1.7 eV on Mn and 1 eV on uranium)", "program": "dft", "known_error": "In our tests on 74 crystals, none a known magnet or with a U, 83 quadrupole couplings lay typically 10% from the measured ones, but small ones can be far off, and in four salts with nearly degenerate d orbitals Fe's Mössbauer splittings were mostly 1.6 to 3 times too large."}, "notes": ["The gradients are for atoms at rest. Vzz is the tensor's principal value of largest size. A coupling is the size of eQVzz/h, for the isotope's tabulated quadrupole moment Q (Stone, IAEA, INDC(NDS)-0833, 2021).", "Spin–orbit coupling is left out, which can move the gradients at and beside U. In our tests it moved some heavy elements' by next to nothing, and Bi's in Bi₂Se₃ by over half.", "The gradients are those of the magnetic state, whose order, uneven filling of the orbitals or slight distortion can give a site a gradient or an asymmetry that the structure's symmetry forbids. Where it makes a site's atoms differ, the largest is given. An NQR line leaves out the hyperfine field of that order, which would split it.", "The remaining notes are on the crystal's structure and ground state.", "In our tests on oxides, the gap in r²SCAN with a U missed measured ones by 0.5 eV on average, and was about as often too wide as too narrow.", "With spin–orbit coupling a gap in r²SCAN+U is usually too narrow, so it needn't be nearer the real one than the gap without.", "r²SCAN+U can choose the wrong magnetic order, or give one to a crystal that really has none."], "caution": "The crystal's structure or ground state is in some doubt; see the notes after the results.", "structure": {"cell": {"a": 5.351, "c": 5.737}, "sites": [["Ba", "1a", 0, 0, 0], ["Mn", "1d", "1/3", "2/3", 0.5], ["U", "1f", "2/3", "1/3", 0.5], ["O", "6l", 0.0229, 0.3901, 0.689]], "relaxed_in": "r²SCAN+U (U = 1.7 eV on Mn and 1 eV on uranium)", "starting_structure": "a calculated one from the Alexandria database"}, "values": {"sites": {"Ba": {"Vzz_1e21_V_per_m2": -11.3, "asymmetry": 0.0, "isotope": "137Ba", "quadrupole_coupling_size_MHz": 64.7, "highest_NQR_line_MHz": 32.3}, "Mn": {"Vzz_1e21_V_per_m2": -0.57, "asymmetry": 0.0, "Vzz_axis": "along c", "isotope": "55Mn", "quadrupole_coupling_size_MHz": 4.57, "highest_NQR_line_MHz": 1.37}, "U": {"Vzz_1e21_V_per_m2": null}, "O": {"Vzz_1e21_V_per_m2": 6.08, "asymmetry": 0.33, "isotope": "17O", "quadrupole_coupling_size_MHz": 3.76, "highest_NQR_line_MHz": 1.11}}}, "ground_state": {"method": "r²SCAN+U", "program": "dft", "energy_above_hull_meV_per_atom": 57, "magnetic_order": "ferromagnetic", "kind_of_order_is_decided_in_this_method": false}, "notes_on_the_results": {"notes": ["In 10²¹ V/m², Vzz comes out as +50.9 (asymmetry 0.00) at U. That isn't given as a value, since the f shell may be partly filled, and this calculation can't be relied on for which of its orbitals are filled.", "By Löwdin's projections, Mn's d orbitals hold 4.98 electrons, and dxy + dx²−y² − (dxz + dyz)/2 − dz² is +0.02, with z along the axis of Vzz. These counts move charge from anions to cations, so they compare only between sites with like neighbours, and to about 0.03 electron. A positive imbalance makes Vzz more positive, but uneven p orbitals, which aren't counted, often outweigh it.", "The remaining notes are on the crystal's structure and ground state.", "The magnetic order is undecided, since the lowest states are too close to rank with confidence.", "The gap depends on the order: in r²SCAN+U and on the same k-points, another state, with opposed spins and no net moment, has a gap that is 0.08 eV wider."]}, "run_times": {"this_property": ["r²SCAN+U single point with electric field gradients (9 atoms, 392 k-points, spin-polarised): 74 s on 4 vCPUs (Intel Xeon).", "r²SCAN+U single point (9 atoms, 392 k-points, spin-polarised): 85 s on 4 vCPUs (Intel Xeon).", "Together these used 11 vCPU-minutes."]}}